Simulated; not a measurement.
{"film": "RuAl", "face": "RuAl(100)", "precursor": "Ru(CO)5", "co_reactants": ["AlH3(N(CH3)3)"], "about": "A calculated cycle of thermal atomic layer deposition (ALD), in growth on one face of the film itself, so it says nothing of nucleation on another material. Its values are calculated, and use a measurement only where they say so. The precursor and the process may never have been tried, and volatility wasn't calculated. * marks an adsorbed species, (g) a gas and (s) a solid. Formulas show which atoms are joined, and no multiple bonds.", "caveat": "In rev-vdW-DF2's tests of this slab with Cl, CO and an adatom, a finer k-mesh than the energies' moved an energy of adsorption by up to 0.02 eV (0.9%), a wider cell (where the site was the same) by 0.02 eV (0.9%), and more held layers by 0.02 eV (1.2%), where the percentages are of those energies' mean size.", "series": ["Thermal ALD on RuAl(100) with AlH3(N(CH3)3), in which the metal's precursor changes", "Thermal ALD on RuAl(100) from Ru(CO)5, in which the co-reactant changes", "Thermal ALD from Ru(CO)5 and AlH3(N(CH3)3), in which the film or its face changes"], "conditions": "Ru(CO)5 at 10 Pa for 2 s, then AlH3(N(CH3)3) at 100 Pa for 10 s, each followed by 5 s in vacuum.", "method": {"slab": "The slab was cut from the crystal at rev-vdW-DF2's lattice (a = 2.993 Å), and is 8.8 Å thick, with its lowest 57% of atoms held and Al outermost. In rev-vdW-DF2 it had the lowest surface energy of 8 endings of 5 low-index faces that aren't polar, each in its smallest cell, at chemical potentials midway between those of the film's equilibria with its two neighbouring solids.", "dft": "Plane-wave PAW DFT in our DFT code. Each adsorbed fragment and each step was calculated alone on a slab about 11 to 14 Å wide. Learned potentials proposed poses and paths, and rev-vdW-DF2 gave the structures and the adsorbates' harmonic vibrations. r²SCAN+rVV10, optB88-vdW and RPBE are single points on those. optB88-vdW is close kin to rev-vdW-DF2, so their agreement shows little. RPBE has no dispersion, and can leave a molecule unbound on those structures, which acts as a false barrier to its landing, so its kinetics means little for bulky precursors.", "network": "The steps were listed by rule: the loss of each ligand, the scissions of small fragments, chosen transfers of H and of ligands, and the ways to volatile products. A step outside that list may be faster. A metal complex or silane that any of our cycles doses is taken only in the pose in which it lands, even where a step makes it on the face. Some have a form that is lower by 0.2 to about 2 eV, so such a step can be far too slow. A larger ligand breaks down only by the one or two routes that a rough search with the learned potential PET-MAD found easiest, and takes H in one order. That choice matters: for one Ru precursor, adding other cycles' carbon fragments cut the growth 7 to 600 times, and the precursor's own deposition thousands of times. The co-reactant by itself runs on all this cycle's steps, which depend on the precursor's ligands, so its own deposit, and whether growth counts as self-limited, can differ greatly between cycles on one face.", "rates": "Harmonic transition-state theory, on the adsorbates' own modes less a saddle's lowest, with those under 50 cm⁻¹ raised to that, and ideal gases with their full entropy. There's no tunnelling, and equivalent paths count once. Diffusion and a molecule's landing in its adsorbed state are assumed to have no barrier. An atom joins or leaves a solid, with no barrier, as a bare adatom. On a flat face a lone one usually lies well above the solid, so the last ligand may leave more easily at a real step or island. A metal atom can also do so with one of the face's O, as at a kink, and in a further run with one halogen. Either can give etching, which may or may not be real. Where DFT's layers of a compound film's own elements, or of Al or Zn, gather into islands, atoms also pass straight between those and the solids, which can speed etching as well as growth, though a step's values are a lone adatom's. Other atoms first have to leave theirs.", "simulation": "Our own mean-field rate equations, with 15 sites a nm² and nothing fitted to measurements, ran from the clean face for up to 100 cycles. Residues can go on building up for thousands, so even a growth that isn't marked as still changing may later fall, or stop. By-products never return, one with a metal, Si or B but no C or H leaves no faster than its vapour pressure in that functional allows (where it isn't also a reactant, and the calculated solids and 100 Pa of O2 can make it up; RPBE's is often many powers of ten above the others', and can give false etching), and the face keeps its structure. In a cycle, residues stay on top and block the face, and a solid that their chemical potentials favour is only noted. The precursor was also run by itself, on the steps that all its cycles on this face share, and once more with its metal's carbides, nitrides, oxides and phosphides free to grow and one atomic layer of the film within reach. Any carbon of its own can also become graphite, with no barrier, in a third such run, and in no other. In those three its own O, and its N except on a nitride, are crowded as its other fragments are. No other solid has a surface of its own, so the model can miss the growth of an oxide that ends a real window. The cycles ended sooner only where they repeated exactly, or were very slow to integrate. Any others are marked as still changing if their deposit varied by over 5% plus 0.005 atoms a nm² in the last 30, unless they swing. A swing's mean can depend on the time steps. The metal and each calculated compound of the film's two elements can grow, with no barrier to nucleation or to mixing, though a bare metal atom reaches a compound only through its pure solid, and one atomic layer of the earlier film can react in each cycle, or in the whole of a reactant's run by itself. Many windows rest on that depth. Bare foreign adatoms that are under 1e-20 a site name no solid, unless the face also holds islands of them, or bare carbon chains.", "crowding": "A fragment's binding weakens as in DFT's layers of it, or of one with the same two or more atoms other than H, and steeply beyond the densest, which a small cell can make too sharp for a large ligand. Any other, and NH3, is raised by the layer's spreading pressure times its van der Waals footprint, and if it's volatile by at most its binding. Any attraction in DFT's layers is left out, unless single atoms gather into islands. A gas with a calculated vapour pressure counts as volatile above 1e-4 Pa, a sharp switch that can itself start or stop the growth. Only this cycle's own layers lend their curves, so another cycle on this face may crowd the same fragment differently. A molecule that may lie on top of the layer takes almost no room, so one that evaporates slowly can pile up past a layer. A metal complex's saddle is raised as its reactants are, and any other by the mean of its two sides. There are no hydrogen bonds between unlike species, so NH3 and H2O are hindered too much. In 5678 of our rev-vdW-DF2 calculations of a fragment or a saddle in a layer of another, made after this rule was chosen, the mean rise was 0.52 eV, and 0.80 eV by this rule, whose mean error was 0.50 eV (77% of the rises' mean size). 40% of those layers were of O, CO, Cl or F, and 75% on pure metals. A full layer can jam, since a step's products need their whole size in it, which can give a false lack of growth. Growth can be very sensitive to those sizes: making one residue 7% smaller cut one cycle's a hundredfold, and giving fragments that differ only in H their own sizes, in place of one, moved some onsets by over 200 K, in several functionals alike. The model also assumes that H crowds only H, that bare metal atoms crowd only each other, that a co-reactant's own O, N, halogen, Si, B, Al or Zn species crowd only each other (but for O beside a halide or oxide precursor), and that all the rest crowd each other. In DFT's layers those groups do crowd each other. The assumption stands in for a real layer's defects and for reactions on top of it, so the groups' amounts can add up to more than a real face holds. One further run has a single group. Where a layer was calculated in two cells, and its lone fragment binds more strongly in the wider one than in the narrower, that gain is left out, as is any smaller repulsion. Once off its Al, the alane's amine is crowded with the precursor's residues, on its own layer's curve, but is raised by at most its binding."}, "checks_against_measurements": ["This model missed our pass mark against published processes (70% of each outcome right, and temperatures within 50 K, better than guessing their median and 75% in order). So did an earlier version, whose cases guided its changes. It ran at its own doses, on flat faces, and is fitted to no case, but wasn't built blind to any. Growth counted, self-limited or not, at any temperature that the paper tried, unless one foreign solid stayed favoured. The figures are rev-vdW-DF2's. Its new cases are too few for a pass. Of 6 processes that grew the metal, it grew it in 3, but all of those are just old cases with one more dose. In 6 that grew an oxide or a nitride, it grew no metal, but nothing else either. For 7 precursors, its temperatures of decomposition were a mean 219 K from the published ones (42% of the absolute temperature; +162 K with its sign), or 120 K (23%; +40 K) if their carbon can become graphite, against 85 K for guessing their median. Many of the published ones are only upper bounds, and one is disputed. On the old cases, which are no test of the changes, it grew the metal in 19 of the 24 that did (RPBE in 4, and rev-vdW-DF2 in 2 if every adsorbate crowds every other), and wrongly in 3 of the 11 that didn't. It was off by 78 K (16%; +58 K) in 18 lowest reported temperatures of growth, against 47 K for guessing, and by 267 K (50%; +255 K) in 8 of decomposition, or 126 K (24%; +37 K) with graphite, against 86 K. Temperatures outside 50 to 650 °C count as those ends, and without graphite 9 of the 15 precursors didn't decompose below 650 °C. Most of the processes that grew the metal burn the ligands of Ru, Rh or Ir, and none confirms the model's growth from a chloride, or of a silicide or an aluminide.", "Against the tabulated enthalpies of 26 whole reactions of 12 precursors (halides, carbonyls and RuO₄), for each molecule of precursor, the mean absolute error was 1.57 eV (47% of the mean size) in rev-vdW-DF2, 1.59 (47%) in r²SCAN+rVV10, 1.94 (57%) in optB88-vdW and 1.76 (52%) in RPBE. Every one was too far uphill in every method, so the methods' spread doesn't show this error. VASP repeated three of them in all but RPBE, and was a further 0.05 to 0.36 eV uphill (2% to 13% of the error). In rev-vdW-DF2, 93 differences between them of over 0.3 eV (5.1 on average) were 15% off, and 95% had the right sign. So rev-vdW-DF2 missed our pass mark (0.5 eV and 15%). For 3 that burn two precursors' ligands, the mean absolute error was 5.53 eV (8.9% of the mean size) in rev-vdW-DF2, 4.46 (7.1%) in r²SCAN+rVV10, 5.67 (9.1%) in optB88-vdW and 4.88 (7.8%) in RPBE. So rev-vdW-DF2 missed our pass mark (the same).", "Against 15 barriers of small molecules on Ru, Rh, Ir and NiAl, derived from measurements (three are those of functionals that match molecular beams, one of them RPBE), the mean absolute error was 0.41 eV (46% of the mean size) in rev-vdW-DF2, 0.50 (55%) in r²SCAN+rVV10, 0.35 (39%) in optB88-vdW and 0.16 (18%) in RPBE. On average rev-vdW-DF2 put the 7 from the gas 0.56 eV (77%) too low, the 5 splittings on the surface 0.29 eV (31%) too low and the 3 recombinations 0.28 eV (22%) too high. In rev-vdW-DF2, 29 differences between them of over 0.2 eV (0.87 on average) were 58% off, and 86% had the right sign. So rev-vdW-DF2 missed our pass mark (0.2 eV and 25%, with differences under 50% off and 85% right in sign). RPBE met it. Trends between faces are barely tested. No measured case had a halogen, a precursor or a large ligand, or was on Mo or a silicide.", "Against 9 binding energies of H, O and small molecules on Ru, Rh and Ir, derived from measurements, the mean absolute error was 0.33 eV (29% of the mean size) in rev-vdW-DF2, 0.49 (43%) in r²SCAN+rVV10, 0.33 (29%) in optB88-vdW and 0.29 (25%) in RPBE. In rev-vdW-DF2, all of them were too strong. RPBE's error is mostly that of NH₃ and two alkanes, which it binds too weakly or not at all. In rev-vdW-DF2, 7 differences between them of over 0.2 eV (0.61 on average) were 25% off, and 100% had the right sign. So rev-vdW-DF2 missed our pass mark (0.2 eV and 25%, with differences under 50% off and 85% right in sign). Trends between faces are barely tested. No measured case had a halogen, a precursor or a large ligand, or was on Mo or a compound."], "this_network": {"fragments": 70, "steps": {"with a saddle": 109, "with no saddle on their lowest proposed path": 2, "with an estimated top": 1}, "layers": 19}, "how_steps_are_given": "Each functional's list is the reaction energy and the barrier (electronic, in eV), and log10 of the rate constant per second at 200, 300 and 400 °C. All are for the bare face, and count from reactants that lie apart, so crowding changes them. A rate is the constant times each reactant's coverage, and a landing's is for one site at its dose's pressure. The bonds and the prefactor are rev-vdW-DF2's, and the prefactor goes with the electronic barrier at 300 °C. The lists of fastest steps rank only scissions, chosen transfers and desorption, and not additions or most other reverse steps, which may be faster.", "cycle": {"simulation": "rev-vdW-DF2's at 400 °C", "outcome": "unlimited growth, off the film's composition, with solid C favoured; the co-reactant by itself, from the clean face, goes on depositing its own metal", "its last cycle's balance for each Ru atom, to two figures, without traces but with side reactions, which an endless supply of gas can make huge": "Ru(CO)5(g) + 2.5e+06 AlH3(N(CH3)3)(g) → 0.1 Ru4Al13(s) + 0.57 RuAl6(s) + 720000 Al(s) + 1.8e+06 AlH3(g) + 2.5e+06 N(CH3)3(g) + 4.3 CO(g) + 1.1e+06 H2(g) + 0.63 CH4(g) + 0.64 H2O(g)", "route": "One closed route along that cycle's net flows, for one unit of RuAl6. Others run beside it, so its net reaction needn't be the balance.", "net": {"reaction": "Ru(CO)5(g) + 6 AlH3(N(CH3)3)(g) → RuAl6(s) + 6 N(CH3)3(g) + 5 CO(g) + 9 H2(g)", "electronic energy, and free energy at 200, 300 and 400 °C with each gas at 1 bar, in eV": {"rev-vdW-DF2": [1.31, -7.01, -8.61, -10.21], "r²SCAN+rVV10": [1.45, -6.87, -8.47, -10.08], "optB88-vdW": [2.34, -5.98, -7.58, -9.18], "RPBE": [-0.28, -8.6, -10.2, -11.8]}, "agreement": "The functionals agree on the sign at 300 °C, where they differ by up to 2.62 eV, or 30% of its mean size.", "by_other_methods": {"about": "Enthalpy at 298 K, partly from measurement. The gases and the solid's free atoms are in each method, in Gaussians, with rev-vdW-DF2's vibrations. The atoms condense by their elements' measured enthalpies of sublimation (CRC Handbook, 2000), and a compound forms from its elements in rev-vdW-DF2. It has no spin–orbit coupling, whose lowering of a heavy atom would put deposition further downhill. No rate or simulation uses it. Against the tabulated enthalpies of 12 reductions of gaseous halides and oxides by H₂, the mean absolute error was 0.46 eV (20% of the mean size) in ωB97M-V, 0.55 (23%) in ωB97M(2) and 0.35 (15%) in CCSD(T). So ωB97M-V missed our pass mark (0.5 eV and 15%). On the 26 reactions by which the slabs' methods were checked, the mean absolute error was 0.72 eV (21% of the mean size) in ωB97M-V, 0.85 (25%) in ωB97M(2) and 0.32 (9.4%) in CCSD(T). On the 3 that burn ligands, the mean absolute error was 1.68 eV (2.7% of the mean size) in ωB97M-V, 1.68 (2.7%) in ωB97M(2) and 0.32 (2.1%) in CCSD(T) (on the 1 that gave a value). No scored case had Rh or Ir.", "enthalpy_at_25_°C_eV": {"CCSD(T)": 0.31, "ωB97M-V": 0.28, "ωB97M(2)": 1.14}}}, "doses": [{"dose": "Ru(CO)5", "sum": "Ru(CO)5(g) → Ru(CO)* + 4 CO(g)", "steps": [{"step": "Ru(CO)5(g) → Ru(CO)5*", "rev-vdW-DF2": [-2.18, 0.0, 3.7, 3.7, 3.6], "r²SCAN+rVV10": [-2.3, 0.0, 3.7, 3.7, 3.6], "optB88-vdW": [-2.15, 0.0, 3.7, 3.7, 3.6], "RPBE": [-0.41, 0.0, 1.1, 0.4, 0.0]}, {"step": "Ru(CO)5* → Ru(CO)4* + CO*", "rev-vdW-DF2": [-0.32, 0.28, 11.8, 12.4, 12.8], "r²SCAN+rVV10": [-0.12, 0.5, 9.4, 10.4, 11.1], "optB88-vdW": [-0.45, 0.13, 13.0, 13.1, 13.1], "RPBE": [-1.0, 0.0, 13.0, 13.1, 13.1], "bonds_at_the_saddle": "Ru–C 2.49 Å", "log10_prefactor": 14.8}, {"step": "Ru(CO)4* → Ru(CO)3* + CO*", "rev-vdW-DF2": [-0.68, 0.03, 12.2, 12.2, 12.3], "r²SCAN+rVV10": [-0.74, 0.0, 12.5, 12.5, 12.5], "optB88-vdW": [-0.66, 0.03, 12.2, 12.2, 12.3], "RPBE": [-0.82, 0.03, 12.2, 12.2, 12.3], "bonds_at_the_saddle": "Ru–C 2.36 Å", "log10_prefactor": 12.5}, {"step": "Ru(CO)3* → Ru(CO)2* + CO*", "rev-vdW-DF2": [0.96, 1.55, -3.7, -0.9, 1.1], "r²SCAN+rVV10": [1.18, 1.76, -6.0, -2.8, -0.6], "optB88-vdW": [0.87, 1.52, -3.4, -0.7, 1.2], "RPBE": [0.83, 1.77, -6.1, -2.9, -0.6], "bonds_at_the_saddle": "Ru–C 3.48 Å", "log10_prefactor": 12.7}, {"step": "Ru(CO)2* → Ru(CO)* + CO*", "rev-vdW-DF2": [1.45, 2.0, -8.7, -5.1, -2.5], "r²SCAN+rVV10": [1.65, 2.22, -11.1, -7.0, -4.2], "optB88-vdW": [1.36, 1.98, -8.6, -5.0, -2.4], "RPBE": [1.35, 2.21, -11.0, -7.0, -4.1], "bonds_at_the_saddle": "Ru–C 3.40 Å", "log10_prefactor": 12.5}, {"step": "CO* → CO(g)", "times": "4", "rev-vdW-DF2": [0.86, 0.86, 6.8, 8.2, 9.2], "r²SCAN+rVV10": [0.86, 0.86, 6.7, 8.2, 9.1], "optB88-vdW": [0.88, 0.88, 6.6, 8.0, 9.0], "RPBE": [0.59, 0.59, 9.6, 10.5, 11.1], "log10_prefactor": 15.7}]}, {"dose": "AlH3(N(CH3)3)", "sum": "6 AlH3(N(CH3)3)(g) + Ru(CO)* → RuAl6(s) + 6 N(CH3)3(g) + CO(g) + 9 H2(g)", "steps": [{"step": "AlH3(N(CH3)3)(g) → AlH3(N(CH3)3)*", "times": "6", "rev-vdW-DF2": [-2.11, 0.0, 4.9, 4.9, 4.9], "r²SCAN+rVV10": [-2.33, 0.0, 4.9, 4.9, 4.9], "optB88-vdW": [-2.07, 0.0, 4.9, 4.9, 4.9], "RPBE": [-1.28, 0.0, 4.9, 4.9, 4.9]}, {"step": "AlH3(N(CH3)3)* → AlH3* + N(CH3)3*", "times": "6", "rev-vdW-DF2": [0.11, 0.75, 6.8, 8.1, 9.0], "r²SCAN+rVV10": [0.17, 0.89, 5.4, 6.9, 8.0], "optB88-vdW": [0.09, 0.74, 6.9, 8.2, 9.0], "RPBE": [0.17, 0.61, 8.3, 9.3, 10.0], "bonds_at_the_saddle": "Al–N 4.18 Å", "log10_prefactor": 14.7}, {"step": "N(CH3)3* → N(CH3)3(g)", "times": "6", "rev-vdW-DF2": [0.99, 0.99, 7.2, 8.8, 9.9], "r²SCAN+rVV10": [1.07, 1.07, 6.4, 8.1, 9.3], "optB88-vdW": [1.05, 1.05, 6.6, 8.3, 9.5], "RPBE": [0.17, 0.17, 13.0, 13.1, 13.1], "log10_prefactor": 17.5}, {"step": "AlH3* → AlH2* + H*", "times": "6", "rev-vdW-DF2": [0.36, 0.83, 4.9, 6.3, 7.3], "r²SCAN+rVV10": [0.65, 1.09, 2.2, 4.1, 5.5], "optB88-vdW": [0.33, 0.84, 4.8, 6.3, 7.3], "RPBE": [0.28, 0.8, 5.2, 6.6, 7.6], "bonds_at_the_saddle": "Al–H 3.27 Å", "log10_prefactor": 13.6}, {"step": "AlH2* → AlH* + H*", "times": "6", "rev-vdW-DF2": [0.51, 0.82, 4.4, 5.9, 7.0], "r²SCAN+rVV10": [0.71, 1.06, 1.9, 3.8, 5.2], "optB88-vdW": [0.47, 0.75, 5.2, 6.6, 7.5], "RPBE": [0.43, 0.86, 4.0, 5.6, 6.7], "bonds_at_the_saddle": "Al–H 3.61 Å", "log10_prefactor": 13.1}, {"step": "Ru(CO)* → Ru* + CO*", "rev-vdW-DF2": [1.42, 1.91, -8.1, -4.6, -2.2], "r²SCAN+rVV10": [1.49, 1.99, -9.0, -5.4, -2.8], "optB88-vdW": [1.35, 1.91, -8.1, -4.6, -2.2], "RPBE": [1.37, 2.17, -10.9, -7.0, -4.2], "bonds_at_the_saddle": "Ru–C 3.42 Å", "log10_prefactor": 12.2}, {"step": "AlH* → Al* + H*", "times": "6", "rev-vdW-DF2": [0.35, 0.68, 5.4, 6.7, 7.6], "r²SCAN+rVV10": [0.51, 0.93, 2.8, 4.5, 5.8], "optB88-vdW": [0.31, 0.61, 6.2, 7.3, 8.1], "RPBE": [0.26, 0.7, 5.2, 6.6, 7.5], "bonds_at_the_saddle": "Al–H 3.46 Å", "log10_prefactor": 12.7}, {"step": "CO* → CO(g)", "values": "as above"}, {"step": "2 H* → H2*", "times": "9", "rev-vdW-DF2": [0.34, 1.19, 0.7, 2.8, 4.3], "r²SCAN+rVV10": [0.15, 1.0, 2.8, 4.5, 5.8], "optB88-vdW": [0.44, 1.35, -1.0, 1.4, 3.2], "RPBE": [0.33, 1.31, -0.6, 1.8, 3.5], "bonds_at_the_saddle": "H–H 1.11 Å", "log10_prefactor": 13.3}, {"step": "H2* → H2(g)", "times": "9", "rev-vdW-DF2": [0.05, 0.05, 11.7, 11.7, 11.6], "r²SCAN+rVV10": [0.04, 0.04, 11.8, 11.7, 11.6], "optB88-vdW": [0.06, 0.06, 11.6, 11.6, 11.5], "RPBE": [-0.01, 0.0, 12.3, 12.1, 12.0], "log10_prefactor": 12.1}, {"step": "Ru* → Ru(s)", "reaction_energy_eV": {"rev-vdW-DF2": -1.54, "r²SCAN+rVV10": -1.83, "optB88-vdW": -1.37, "RPBE": -1.11}}, {"step": "1/6 Ru(s) + Al* → 1/6 RuAl6(s)", "times": "6", "reaction_energy_eV": {"rev-vdW-DF2": -1.14, "r²SCAN+rVV10": -1.45, "optB88-vdW": -1.07, "RPBE": -1.1}}]}]}, "competing_reactions": {"fastest_steps_of_each_reactant_and_ligand": {"Ru(CO)5*": [{"step": "Ru(CO)5* → Ru(CO)4* + CO*", "values": "as above"}, {"step": "Ru(CO)5* → Ru(CO)5(g)", "rev-vdW-DF2": [2.18, 2.18, -3.3, 0.8, 3.6], "r²SCAN+rVV10": [2.3, 2.3, -4.6, -0.4, 2.6], "optB88-vdW": [2.15, 2.15, -3.0, 1.0, 3.7], "RPBE": [0.41, 0.41, 13.0, 13.1, 13.1], "log10_prefactor": 19.9}], "AlH3(N(CH3)3)*": [{"step": "AlH3(N(CH3)3)* → AlH3* + N(CH3)3*", "values": "as above"}, {"step": "AlH3(N(CH3)3)* → AlH2(N(CH3)3)* + H*", "rev-vdW-DF2": [0.66, 0.88, 4.6, 6.1, 7.2], "r²SCAN+rVV10": [0.79, 1.01, 3.2, 5.0, 6.2], "optB88-vdW": [0.63, 0.86, 4.7, 6.3, 7.3], "RPBE": [0.59, 0.84, 5.0, 6.5, 7.5], "bonds_at_the_saddle": "Al–H 3.76 Å", "log10_prefactor": 13.9}, {"step": "AlH3(N(CH3)3)* → AlH3(N(CH3)3)(g)", "rev-vdW-DF2": [2.11, 2.11, -3.4, 0.4, 3.0], "r²SCAN+rVV10": [2.33, 2.33, -5.8, -1.6, 1.3], "optB88-vdW": [2.07, 2.07, -3.0, 0.7, 3.2], "RPBE": [1.28, 1.28, 5.4, 7.7, 9.2], "log10_prefactor": 18.9}], "CO*": [{"step": "CO* → CO(g)", "values": "as above"}, {"step": "CO* → C* + O*", "rev-vdW-DF2": [-0.47, 0.68, 4.5, 5.7, 6.5], "r²SCAN+rVV10": [-0.29, 0.87, 2.5, 4.0, 5.1], "optB88-vdW": [-0.59, 0.61, 5.3, 6.3, 7.0], "RPBE": [-0.27, 1.0, 1.1, 2.9, 4.1], "bonds_at_the_saddle": "C–O 2.13 Å", "log10_prefactor": 11.7}], "N(CH3)3*": [{"step": "N(CH3)3* → N(CH3)3(g)", "values": "as above"}, {"step": "N(CH3)3* → CH3N(CH2)CH3* + H*", "rev-vdW-DF2": [-0.06, 1.38, -0.6, 1.7, 3.3], "r²SCAN+rVV10": [0.17, 1.44, -1.1, 1.3, 3.0], "optB88-vdW": [-0.16, 1.45, -1.3, 1.1, 2.8], "RPBE": [-0.04, 1.52, -2.0, 0.5, 2.3], "bonds_at_the_saddle": "C–H 1.48 Å", "log10_prefactor": 13.9}]}, "the_precursor_alone": {"about": "One dose and purge of the precursor on the clean face at 400 °C, in rev-vdW-DF2's simulation.", "gases_given_off_less_taken_up_per_nm2": {"CO(g)": 11, "Ru(CO)5(g)": -3.7}, "left_on_each_nm2": {"Ru(CO)2*": 3.6, "Ru(CO)*": 0.071}, "one_of_its_routes": "Ru(CO)5(g) → Ru(CO)2* + 3 CO(g)", "steps": [{"step": "Ru(CO)5(g) → Ru(CO)5*", "values": "as above"}, {"step": "Ru(CO)5* → Ru(CO)4* + CO*", "values": "as above"}, {"step": "Ru(CO)4* → Ru(CO)3* + CO*", "values": "as above"}, {"step": "Ru(CO)3* → Ru(CO)2* + CO*", "values": "as above"}, {"step": "CO* → CO(g)", "times": "3", "values": "as above"}]}, "by_thermodynamics": {"about": "Each reactant's most favourable overall reaction by itself or with the film, whatever its rate, among the calculated solids and this network's gases, by rev-vdW-DF2's free energy at 300 °C.", "Ru(CO)5": {"reaction": "10/3 RuAl(s) + Ru(CO)5(g) → 5/3 Al2O3(s) + 13/3 Ru(s) + 5 C(s)", "electronic energy, and free energy at 200, 300 and 400 °C with each gas at 1 bar, in eV": {"rev-vdW-DF2": [-15.84, -13.68, -13.25, -12.81], "r²SCAN+rVV10": [-16.92, -14.76, -14.33, -13.89], "optB88-vdW": [-16.55, -14.39, -13.96, -13.52], "RPBE": [-11.03, -8.86, -8.43, -8.0]}, "agreement": "The functionals agree on the sign at 300 °C, where they differ by up to 5.90 eV, or 47% of its mean size."}, "AlH3(N(CH3)3)": {"reaction": "AlH3(N(CH3)3)(g) → AlN(s) + 3 CH4(g)", "electronic energy, and free energy at 200, 300 and 400 °C with each gas at 1 bar, in eV": {"rev-vdW-DF2": [-4.87, -5.97, -6.21, -6.44], "r²SCAN+rVV10": [-5.29, -6.39, -6.63, -6.86], "optB88-vdW": [-4.94, -6.04, -6.27, -6.5], "RPBE": [-4.98, -6.09, -6.32, -6.55]}, "agreement": "The functionals agree on the sign at 300 °C, where they differ by up to 0.42 eV, or 7% of its mean size."}}, "decomposition_in_the_gas": {"method": "Single points in Gaussian bases in our DFT code, on PBE0-D3(BJ) structures, for the single steps that a search with the learned potential OrbMol-v2 found likeliest. Saddles have transition-state theory's rates, and bonds that break without one a ceiling, from rejoining at every collision. The rates are for 10 Pa of the vapour in 100 Pa of N2, and are forward ones alone, so less is lost where the products rejoin. Surfaces, chains and routes of several steps aren't counted, and can be far faster. Against 5 measured rates of silanes' and aluminium alkyls' eliminations at high pressure, the rates were off by a mean factor of 18.1 in ωB97M-V, 19.8 in PBE0-D3(BJ) and 86.0 in r²SCAN-D4. As free-energy barriers, in ωB97M-V, 8 differences between them of over 0.2 eV (0.68 on average) were 29% off, and 100% had the right sign. So ωB97M-V missed our pass mark (tenfold, with differences under 50% off and 85% right in sign). No transition metal's rate was checked, nor the slowing at low pressure. These rates aren't in the simulation.", "Ru(CO)5": {"fastest_at_400_°C": "Ru(CO)5 → Ru(CO)4 + CO", "log10 of a ceiling on the calculated channels' forward rate per second at 200, 300 and 400 °C": {"ωB97M-V": [3.6, 5.0, 5.8], "PBE0-D3(BJ)": [2.6, 4.4, 5.4], "r²SCAN-D4": [2.2, 4.2, 5.2], "ωB97M(2)": [2.8, 4.5, 5.4], "CCSD(T)": [3.7, 5.1, 5.8]}}, "AlH3(N(CH3)3)": {"fastest_at_400_°C": "AlH3(N(CH3)3) → AlH3 + N(CH3)3", "log10 of a ceiling on the calculated channels' forward rate per second at 200, 300 and 400 °C": {"ωB97M-V": [2.3, 4.2, 5.3], "PBE0-D3(BJ)": [2.3, 4.2, 5.3], "r²SCAN-D4": [2.0, 4.1, 5.2], "ωB97M(2)": [2.2, 4.2, 5.3], "CCSD(T)": [2.1, 4.1, 5.3]}}}}, "simulated_growth": {"about": "Simulated every 25 °C. Growth is the metal's atoms a nm² in the last cycle, and counts from 0.15. It's unlimited, as in chemical vapour deposition, if it's over 30 or if a dose of the precursor by itself still deposits over a quarter as much after 200 to 1,900 s of it, on the shared steps, which lack any traps or routes that this cycle's add. That deposit may then still be changing, by tenfold or more. What one reactant deposits otherwise is named at about that share, and etching is a net loss of the metal. Such rates assume an endless supply of gas. Self-limited growth needn't be saturated, since the cycle may clear the residues that stop a reactant by itself. A window is where growth is self-limited, the metal's share of the deposit is within 9 at.% of the film's, the precursor doesn't go on depositing with its residues, and no foreign solid is named. One is named only if it's favoured at the end of every dose (in unlimited growth, of the precursor's), among the elements and the incomplete set of compounds, nearly all binary, that were calculated. The face also has to hold over one atom a nm² of each of its foreign elements, even if only in whole ligands, so a solid may be favoured within a window too. Of several, the one that gains most for each of its atoms is named, though another may be more stable. All four functionals put every checked deposition from a halide, a carbonyl or RuO4 too far uphill, by about half of its enthalpy's mean size, so a lack of growth, or etching, may be false even where they agree.", "doubt": "Any metal from the precursor by itself grows at this compound face's rates, though it would soon cover the face, so such growth may be false. The precursor's carbon has no sink in the model's main runs, so any that stays shuts the face, and limits the growth by assumption. A lack of deposition by the precursor alone, or a window's upper end, is therefore no sign that it's stable. In the other limit, if its carbon can also become graphite with no barrier, which may be too easy, the precursor alone first goes on depositing at 425 °C in rev-vdW-DF2. Only bare C atoms and chains become graphite, so any other fragments can jam the face, and delay that by over 100 K. No calculated solid limits how fast AlH3 can leave, so that volatility is assumed.", "rev-vdW-DF2": {"outcomes": {"50 to 125 °C": "no growth of RuAl, with solid C favoured", "150 °C": "no growth of RuAl, with solid Al2O3 favoured; the co-reactant by itself, from the clean face, goes on depositing its own metal", "175 to 375 °C": "the cycles deposit an excess of the co-reactant's metal, with solid Al2O3 favoured; the co-reactant by itself, from the clean face, goes on depositing its own metal", "400 to 425 °C": "unlimited growth, off the film's composition, with solid C favoured; the co-reactant by itself, from the clean face, goes on depositing its own metal", "450 to 550 °C": "unlimited growth, off the film's composition, with solid Al2O3 favoured; the co-reactant by itself, from the clean face, goes on depositing its own metal", "575 to 650 °C": "unlimited growth, off the film's composition, with solid C favoured; the co-reactant by itself, from the clean face, goes on depositing its own metal"}, "°C": [100, 150, 200, 250, 300, 350, 400], "Ru in a cycle": [0, 0, 0, 0, 0, 0.0087, 0.17], "Al in a cycle": [0.0068, 0.44, 14, 230, 2600, 21000, 120000], "Ru from the precursor alone, with no sink for its carbon": [0, 0, 0, 0, 0, 0, 0.056], "Ru from the precursor alone, if its residues can form solids, and its carbon graphite, with no barrier": [0, 0, 0, 0, 0, 0, 0.056], "atoms from AlH3(N(CH3)3) alone, in one dose after a long exposure of the clean face": [0.0068, 0.37, 12, 230, 2600, 21000, 120000], "still_changing_in_the_last_cycle": "125 °C", "C left in broken ligands by its first dose": [0.017, 0.026, 0.016, 0.0086, 0, 0, 0], "at_150_°C_where_the_cycles_give_no_growth": {"left_on_each_nm2": {"Al*": 7.1, "H*": 5.6, "AlH3*": 5.4, "Ru(CO)3*": 3.0}}}, "r²SCAN+rVV10": {"outcomes": {"50 to 175 °C": "no growth of RuAl, with solid C favoured", "200 °C": "no growth of RuAl, with solid Al2O3 favoured", "225 °C": "no growth of RuAl, with solid Al2O3 favoured; the co-reactant by itself, from the clean face, goes on depositing its own metal", "250 to 450 °C": "the cycles deposit an excess of the co-reactant's metal, with solid Al2O3 favoured; the co-reactant by itself, from the clean face, goes on depositing its own metal", "475 to 550 °C": "unlimited growth, off the film's composition, with solid C favoured; the co-reactant by itself, from the clean face, goes on depositing its own metal", "575 to 625 °C": "unlimited growth, off the film's composition, with solid Al2O3 favoured; the co-reactant by itself, from the clean face, goes on depositing its own metal", "650 °C": "unlimited growth, off the film's composition, with solid C favoured; the co-reactant by itself, from the clean face, goes on depositing its own metal"}, "°C": [100, 150, 200, 250, 300, 350, 400], "Ru in a cycle": [0, 0, 0, 0, 0, 0, 0.0051], "Al in a cycle": [0, 0, 0.036, 1.2, 20, 180, 1600], "Ru from the precursor alone, with no sink for its carbon": [0, 0, 0, 0, 0, 0, 0], "Ru from the precursor alone, if its residues can form solids, and its carbon graphite, with no barrier": [0, 0, 0, 0, 0, 0, 0], "atoms from AlH3(N(CH3)3) alone, in one dose after a long exposure of the clean face": [0, 0, 0.026, 0.91, 18, 180, 1600], "still_changing_in_the_last_cycle": "225 °C", "C left in broken ligands by its first dose": [0, 0, 0, 0, 0, 0, 0], "at_225_°C_where_the_cycles_give_no_growth": {"left_on_each_nm2": {"AlH3*": 5.4, "Al*": 5.0, "Ru(CO)3*": 2.9, "H*": 0.69}}}, "optB88-vdW": {"outcomes": {"50 to 125 °C": "no growth of RuAl, with solid C favoured", "150 °C": "no growth of RuAl, with solid Al2O3 favoured", "175 to 375 °C": "the cycles deposit an excess of the co-reactant's metal, with solid Al2O3 favoured; the co-reactant by itself, from the clean face, goes on depositing its own metal", "400 to 550 °C": "unlimited growth, off the film's composition, with solid Al2O3 favoured; the co-reactant by itself, from the clean face, goes on depositing its own metal", "575 to 650 °C": "unlimited growth, off the film's composition, with solid C favoured; the co-reactant by itself, from the clean face, goes on depositing its own metal"}, "°C": [100, 150, 200, 250, 300, 350, 400], "Ru in a cycle": [0, 0, 0, 0, 0, 0.011, 0.21], "Al in a cycle": [0.0071, 0.1, 6.5, 110, 1300, 11000, 66000], "Ru from the precursor alone, with no sink for its carbon": [0, 0, 0, 0, 0, 0, 0.068], "Ru from the precursor alone, if its residues can form solids, and its carbon graphite, with no barrier": [0, 0, 0, 0, 0, 0, 0.068], "atoms from AlH3(N(CH3)3) alone, in one dose after a long exposure of the clean face": [0.008, 0.15, 5.8, 110, 1300, 11000, 66000], "still_changing_in_the_last_cycle": "150 °C", "C left in broken ligands by its first dose": [0.14, 0.23, 0.12, 0.054, 0.026, 0.012, 0.0094], "at_150_°C_where_the_cycles_give_no_growth": {"left_on_each_nm2": {"H*": 11, "Al*": 5.5, "AlH3*": 5.4, "Ru(CO)3*": 2.9}}}, "RPBE": {"outcomes": {"50 to 125 °C": "no growth of RuAl, with solid C favoured", "150 °C": "no growth of RuAl, with solid Al2O3 favoured", "175 to 300 °C": "the cycles deposit an excess of the co-reactant's metal, with solid Al2O3 favoured; the co-reactant by itself, from the clean face, goes on depositing its own metal", "325 to 475 °C": "the cycles deposit an excess of the co-reactant's metal; the co-reactant by itself, from the clean face, goes on depositing its own metal", "500 to 650 °C": "unlimited growth, off the film's composition, with solid Al4C3 favoured; the co-reactant by itself, from the clean face, goes on depositing its own metal"}, "°C": [100, 150, 200, 250, 300, 350, 400], "Ru in a cycle": [0, 0, 0, 0, 0, 0, 0], "Al in a cycle": [0, 0.11, 6.7, 120, 1400, 10000, 51000], "Ru from the precursor alone, with no sink for its carbon": [0, 0, 0, 0, 0, 0, 0], "Ru from the precursor alone, if its residues can form solids, and its carbon graphite, with no barrier": [0, 0, 0, 0, 0, 0, 0], "atoms from AlH3(N(CH3)3) alone, in one dose after a long exposure of the clean face": [0, 0.15, 6.0, 120, 1400, 10000, 51000], "still_changing_in_the_last_cycle": "150 °C", "C left in broken ligands by its first dose": [0, 0, 0, 0, 0, 0, 0], "at_150_°C_where_the_cycles_give_no_growth": {"left_on_each_nm2": {"AlH3*": 5.4, "H*": 5.1, "Al*": 3.6, "Ru(CO)3*": 3.0}}}, "rev-vdW-DF2, if every adsorbate crowds every other": {"50 to 150 °C": "no growth of RuAl, with solid C favoured", "175 to 200 °C": "no growth of RuAl, with solid C favoured; the co-reactant by itself, from the clean face, goes on depositing its own metal", "225 to 350 °C": "no growth of RuAl, with solid Al2O3 favoured; the co-reactant by itself, from the clean face, goes on depositing its own metal", "375 °C": "the cycles deposit an excess of the co-reactant's metal, with solid Al2O3 favoured; the co-reactant by itself, from the clean face, goes on depositing its own metal", "400 to 450 °C": "unlimited growth, off the film's composition, with solid C favoured; the co-reactant by itself, from the clean face, goes on depositing its own metal", "475 to 550 °C": "unlimited growth, off the film's composition, with solid Al2O3 favoured; the co-reactant by itself, from the clean face, goes on depositing its own metal", "575 to 650 °C": "unlimited growth, off the film's composition, with solid C favoured; the co-reactant by itself, from the clean face, goes on depositing its own metal"}}, "one_simulated_cycle": {"about": "Cycle 69 of rev-vdW-DF2's simulation at 400 °C, on each nm². Only the largest amounts are given.", "doses": [{"dose": "Ru(CO)5", "gases_given_off_less_taken_up": {"CO(g)": 0.63, "Ru(CO)5(g)": -0.17}, "left_after_its_purge": {"Al*": 8.5, "Ru(CO)2*": 2.8, "Ru(CO)*": 1.3}, "change_in_solids": {"Al(s)": -0.22, "RuAl6(s)": 0.037}}, {"dose": "AlH3(N(CH3)3)", "gases_given_off_less_taken_up": {"AlH3(N(CH3)3)(g)": -430000, "N(CH3)3(g)": 430000, "AlH3(g)": 300000, "H2(g)": 190000, "CO(g)": 0.12, "H2O(g)": 0.11, "CH4(g)": 0.11}, "left_after_its_purge": {"Al*": 8.6, "Ru(CO)2*": 2.6, "Ru(CO)*": 1.3}, "change_in_solids": {"Al(s)": 120000, "RuAl6(s)": 0.062}}]}, "simulated_window_up_to_400_°C": {"rev-vdW-DF2": "none", "r²SCAN+rVV10": "none", "optB88-vdW": "none", "RPBE": "none", "agreement": "No functional has one.", "rev-vdW-DF2, if every adsorbate crowds every other": "none"}}